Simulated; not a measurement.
{"formula": "La6Ge2Bi3Te", "space_group": "C2/m", "property": "orbital make-up of the electronic states", "method": {"name": "r²SCAN+rVV10, with Löwdin's projections of the states", "program": "our DFT code", "known_error": "In our tests on 61 crystals, our DFT code and VASP agreed within 0.05 eV on a centre and 1 point on a share nine times in ten, but another choice of orbitals often changes a share by 10 to 60% of itself, and typically moves a centre by 0.1 eV, or by 0.3 for an early metal's d and 0.7 for a metal's p."}, "notes": ["Our DFT code projects the states on free atoms' orbitals, made orthogonal by Löwdin's method, and our own script averages over energy, so counts and shares are approximate.", "A shell's centre is the mean energy of the middle 80% of its filled states, over all its element's atoms, and its marks are the means around their 10% and 90% points. Its count includes its share of the bonds, so a formally empty shell has one too.", "Energies are from the Fermi level, and states are counted down to −12 eV, or −17 for La 5d, Ge 4s, Ge 4p, Bi 6s, Bi 6p, Te 5s and Te 5p. A shell may have gaps between its marks, so its centre is a mean and needn't be a level. Weight in a distant band can pull a mark far out, and the centre too.", "Densities of states are of both spins, and are converged to about 5%, except beside narrow peaks and in dips. Those at the Fermi level are averaged over about 0.1 eV, so beside a steep edge they take in its tail.", "The rest of the states lies in shells that aren't named, such as most elements' outer s, or in no orbital, as between the atoms. Most metals' empty p shells aren't projected on, so their neighbours' counts and shares take in part of that weight.", "The d shell of La is wide enough to take in part of the neighbours' states, so its weight in the filled states and at the Fermi level can be too high.", "The f shell of La is empty in the free atom, so its count is mixed in from other states, and its weight in the filled states and at the Fermi level depends much on the projection.", "These states are calculated without spin–orbit coupling, which would split Bi 6p and Te 5p."], "values": {"filled_shells": {"La 5d": {"electrons_per_atom": 2.0, "centre_eV": null, "lower_mark_eV": null, "upper_mark_eV": -0.3}, "La 4f": {"electrons_per_atom": 0.1, "centre_eV": -0.93, "lower_mark_eV": -4.0, "upper_mark_eV": -0.1}, "Ge 4s": {"electrons_per_atom": 1.4, "centre_eV": -7.02, "lower_mark_eV": -7.2, "upper_mark_eV": -6.7}, "Ge 4p": {"electrons_per_atom": 3.1, "centre_eV": -0.73, "lower_mark_eV": -2.9, "upper_mark_eV": -0.2}, "Bi 6s": {"electrons_per_atom": 1.6, "centre_eV": -9.96, "lower_mark_eV": -10.1, "upper_mark_eV": -9.8}, "Bi 6p": {"electrons_per_atom": 3.7, "centre_eV": -1.43, "lower_mark_eV": -2.5, "upper_mark_eV": -0.6}, "Te 5s": {"electrons_per_atom": 1.6, "centre_eV": -11.34, "lower_mark_eV": -11.4, "upper_mark_eV": -11.1}, "Te 5p": {"electrons_per_atom": 4.4, "centre_eV": -3.12, "lower_mark_eV": -3.6, "upper_mark_eV": -1.9}}, "states_at_the_fermi_level_per_eV_per_atom": 0.49, "mean_states_per_eV_per_atom_in_ranges_from_the_fermi_level": {"−1.5 to 0 eV": 1.14, "−0.3 to 0 eV": 0.83, "0 to 0.3 eV": 0.26, "0 to 1.5 eV": 0.29}, "shares_at_the_fermi_level_percent": {"Ge 4p": 33, "La 5d": 31, "Bi 6p": 23, "La 4f": 9, "Te 5p": 1, "the rest": 3}, "states_at_the_fermi_level_per_eV_per_atom_of_its_element": {"La 5d": 0.3, "La 4f": 0.086, "Ge 4s": 0.003, "Ge 4p": 0.95, "Bi 6s": 0.003, "Bi 6p": 0.45, "Te 5s": 0.001, "Te 5p": 0.068}}, "structure": {"cell": {"a": 19.984, "b": 4.561, "c": 9.188, "beta": 103.4}, "sites": [["La", "4i", 0.1688, 0, 0.5992], ["La", "4i", 0.1713, 0, 0.0739], ["La", "4i", 0.4922, 0, 0.2434], ["Ge", "4i", 0.3335, 0, 0.1677], ["Bi", "2a", 0, 0, 0], ["Bi", "4i", 0.3375, 0, 0.6663], ["Te", "2c", 0, 0, 0.5]], "relaxed_in": "r²SCAN+rVV10", "starting_structure": "a calculated one from the Alexandria database"}, "ground_state": {"method": "r²SCAN+rVV10", "program": "our DFT code", "energy_above_hull_meV_per_atom": 58, "magnetic_order": "none"}, "notes_on_the_results": {"notes": ["Part of La 5d lies far down, among the s bands, which pull its lower mark down to −6.9 eV, and can pull its centre too, which comes out at −1.64 eV, so neither is given as a value.", "Within 1.5 eV of the Fermi level the density of states, per eV and atom and averaged over about 0.1 eV, is highest (1.37) at −1.40 eV. It stays above half of that from −1.83 to −0.08 eV, which reaches beyond those 1.5 eV. Within 1.5 eV of the Fermi level it is lowest (0.11) at +0.35 eV.", "The remaining notes are on the crystal's structure and ground state.", "Spin–orbit coupling takes the ground state's density of states at the Fermi level from 0.49 to 0.38 per eV per atom."]}, "run_times": {"this_property": ["Our DFT code, r²SCAN+rVV10 single point with density of states (12 atoms, 256 k-points, 1,800-point k-mesh for the density of states): 1.7 min on 16 vCPUs (AMD EPYC)."]}}